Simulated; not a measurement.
{"series": "A radical breaks one of a surface atom's bonds (the surface: Ge(100)-(2×1), with one I on each dimer atom; the site: 1; the bond: to *Ge (a back bond); the atom's end groups: I; the atom's bonds to the solid: 3; the atom that the radical attacks: the reacting one)", "what_changes": "the etchant", "about": "These values are gathered from the members' own records, and the series may have further members that aren't given here. A pair of members is compared in the methods that have both. The methods disagree on it if two put it in opposite orders, each by more than any stated margin, and it's otherwise too close to tell if one is within that margin. Signs are counted likewise. A percentage is null where the mean size is within the margin. Agreement between methods doesn't show that they're right.", "quantities": [{"quantity": "the reaction energy, in eV", "methods_and_checks": ["Plane-wave PAW DFT on slabs in the DFT code, with no zero-point terms. A learned potential proposed the structures, r²SCAN+rVV10 converged them, and any other method is a single point on those. For five abstractions of H from silanes and germane by H or Br atoms in the gas, whose measured activation energies are 0.03 to 0.22 eV, r²SCAN+rVV10 and HSE06-D3(BJ) gave no barrier, and CCSD(T) on r²SCAN+rVV10's paths was 67% too low, so all missed our mark. The highest step of one atom's removal didn't predict the measured activation energies of eight whole etches of Si and SiO₂, and missed our mark. Three of those, all by halogens or their atoms, had a stage for which no path to a stable product was found, and the other five were off by 0.8 eV on average (about 80%). RPBE has no dispersion term, so can put a state that dispersion binds, as it does a large adsorbed molecule, far too high. The methods' agreement is therefore also counted without it."], "members": [{"member": "H", "note": "Its own record lists a doubt. It ends as Ge49–H81–Ge41, with the radical bridging the two atoms whose bond has parted.", "r²SCAN+rVV10": -1.12, "HSE06-D3(BJ)": -0.91, "rev-vdW-DF2": -1.39, "RPBE": -1.11}, {"member": "I", "note": "Its own record lists a doubt. Its path ends as Ge49–I81–Ge41, with the radical bridging the two atoms whose bond has parted.", "r²SCAN+rVV10": 0.11, "HSE06-D3(BJ)": -0.03, "rev-vdW-DF2": -0.11, "RPBE": 0.99}], "agreement": {"margin": 0.03, "all methods but RPBE": {"on_each_member's_sign": {"agree": 1, "disagree": 1}, "on_each_pair's_order": {"agree": 1, "disagree": 0}}, "all methods": {"on_each_member's_sign": {"agree": 1, "disagree": 1}, "on_each_pair's_order": {"agree": 1, "disagree": 0}}, "HSE06-D3(BJ) against r²SCAN+rVV10": {"on_each_member's_sign": {"agree": 1, "disagree": 0, "too_close_to_tell": 1}, "on_each_pair's_order": {"agree": 1, "disagree": 0}, "mean_difference": 0.035, "mean_absolute_difference_as_percent_of_the_mean_size": 28.5, "mean_absolute_difference_in_changes_between_members_as_percent_of_their_mean_size": 28.5}, "rev-vdW-DF2 against r²SCAN+rVV10": {"on_each_member's_sign": {"agree": 1, "disagree": 1}, "on_each_pair's_order": {"agree": 1, "disagree": 0}, "mean_difference": -0.245, "mean_absolute_difference_as_percent_of_the_mean_size": 39.8, "mean_absolute_difference_in_changes_between_members_as_percent_of_their_mean_size": 4.1}, "RPBE against r²SCAN+rVV10": {"on_each_member's_sign": {"agree": 2, "disagree": 0}, "on_each_pair's_order": {"agree": 1, "disagree": 0}, "mean_difference": 0.445, "mean_absolute_difference_as_percent_of_the_mean_size": 72.4, "mean_absolute_difference_in_changes_between_members_as_percent_of_their_mean_size": 70.7}}}]}